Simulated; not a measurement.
{"formula": "Na2HPO4", "space_group": "P2_1/c", "property": "band gap", "method": {"name": "HSE06, without phonons or spin–orbit coupling, but for the values that name the coupling", "program": "dft"}, "notes": ["Coordinates of k are in the reciprocal axes of the conventional cell."], "structure": {"cell": {"a": 5.413, "b": 6.82, "c": 10.891, "beta": 116.14}, "sites": [["Na", "2a", 0, 0, 0], ["Na", "2c", 0, 0, 0.5], ["Na", "4e", 0.3921, 0.2331, 0.3908], ["H", "4e", 0.0439, 0.5054, 0.2642], ["P", "4e", 0.3376, 0.7485, 0.8091], ["O", "4e", 0.2115, 0.577, 0.8547], ["O", "4e", 0.2173, 0.5538, 0.3461], ["O", "4e", 0.2369, 0.7496, 0.655], ["O", "4e", 0.3536, 0.2432, 0.1055]], "relaxed_in": "r²SCAN", "starting_structure": "a calculated one from the Materials Project"}, "values": {"band_gap_eV": 6.76, "gap_type": "indirect", "valence_top_at": "zone-boundary point k = (0.5, 0, 0)", "conduction_bottom_at": "Γ", "least_direct_gap_eV": 6.82, "least_direct_gap_at": "Γ", "band_gap_with_spin_orbit_eV": 6.76}, "ground_state": {"method": "r²SCAN", "program": "dft", "energy_above_hull_meV_per_atom": 0, "band_gap_eV": 5.64, "magnetic_order": "none"}, "notes_on_the_results": {"notes": ["Spin–orbit coupling doesn't change the gap in r²SCAN on this structure, and so is taken not to change HSE06's."], "on_the_method": {"known_error": "In our tests on 19 crystals other than halides to which it gave over 6 eV, HSE06 missed the measured gap, mostly an edge of absorption, by 0.65 eV on average, and was usually too narrow."}}, "run_times": {"this_property": ["HSE06 single point with band energies (32 atoms, 18 k-points, bands at 1 k-point): 1.7 min on 16 vCPUs (AMD EPYC).", "r²SCAN+SOC single point with band energies (32 atoms, 30 k-points, with a search for the band edges): 19 min on 16 vCPUs (Intel Xeon).", "Together these used 5.4 vCPU-hours.", "Of these, the runs added for a study of the band edges with spin–orbit coupling used 5.0 vCPU-hours."]}}